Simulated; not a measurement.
{"formula": "TaAgAl2", "space_group": "P4/mmm", "property": "optical response and colour of a metal", "method": {"name": "r²SCAN", "program": "dft", "known_error": "In our tests on 21 metals, its reflectance near 633 nm missed the measured one by 4 percentage points in the median, but by 19 to 28 in copper, TiN and AuAl₂, and in an earlier test by 38 in VN."}, "notes": ["The spectrum is that of independent particles, without local fields or spin–orbit coupling. The free electrons' damping isn't calculated, but taken as 0.1 eV. The transitions between bands are smeared by 0.1 eV, and their lifetimes, which would smooth peaks and dips, are left out.", "A reflectance is a flat surface's at normal incidence, and the colour is that of its mirror reflection in daylight. They and ε are means over polarisations. The film is free-standing and has that mean ε, and the sunlight is AM1.5G. The sphere is far smaller than the wavelength, and a value for a range is a mean over photon energy. The dip is the lowest clear local minimum from 390 to 750 nm, and its place is only rough.", "r²SCAN puts the filled d bands of Ag too high, so any transitions from them begin too low, in a true metal by some tenths of an eV.", "The lowest plasmon is taken as the first energy at which ε₁ rises through zero with an ε₂ under 2, or under 5 if that zero is sharp. The strongest peak of energy loss can lie far higher. Over 8 eV ε₁ often grazes zero, so the plasmon can be many eV wide, and another zero could have counted. Its energy hasn't been tested against measurement."], "values": {"unscreened_plasma_energy_of_free_electrons_eV": 4.41, "least_unscreened_plasma_energy_over_polarisations_eV": 4.07, "polarisation_of_plasmon_and_onset": "across c", "lowest_plasmon_eV": 17.32, "interband_onset_eV": null, "reflectance_percent": {"450 nm": 50, "550 nm": 50, "633 nm": 53, "650 nm": 54}, "permittivity_at_633_nm": {"ε1": -0.81, "ε2": 18}, "dip_in_reflectance": {"wavelength_nm": 430, "reflectance_percent": 49}, "interband_ε2": {"0.5 eV": 67, "0.75 eV": 47, "1 eV": 38, "1.25 eV": 32, "1.5 eV": 28, "2 eV": 18, "3 eV": 17, "5 eV": 10}, "plasmonic_quality_−ε1/ε2_at_633_nm": 0.04, "colour_CIELAB": {"L*": 76, "a*": 1, "b*": 0, "C*": 1}, "sunlight_absorbed_by_an_opaque_piece_percent": 41, "daylight_through_a_10_nm_film_percent": 24, "width_of_hyperbolic_range_eV": 0.0, "absorption_of_a_small_sphere_in_water_um2_per_um3": {"400 to 700 nm": 13, "700 to 1350 nm": 4.8}, "mean_interband_ε2_from_800_to_2500_nm": 40}, "structure": {"cell": {"a": 2.843, "c": 8.101}, "sites": [["Ta", "1a", 0, 0, 0], ["Ag", "1b", 0, 0, 0.5], ["Al", "2h", 0.5, 0.5, 0.2497]], "relaxed_in": "r²SCAN", "starting_structure": "a calculated one from the Alexandria database"}, "ground_state": {"method": "r²SCAN", "program": "dft", "energy_above_hull_meV_per_atom": 107, "magnetic_order": "none"}, "notes_on_the_results": {"notes": ["The free electrons' plasma energy is 4.41 eV (4.6 across c and 4.1 along c). The plasmon is given for light polarised across c, where the crystal conducts best. That polarisation's ε₁ first rises through zero at 1.98 eV, but with an ε₂ of 16 that is too damped to count as a plasmon. The lowest zero that is sharp, or has little loss, is the plasmon at 17.32 eV. By axis, the lowest plasmons are: none under 8 eV (a zero at 1.98 eV is too damped) across c and 6.40 eV (a zero at 2.06 eV is too damped) along c.", "Up to 8 eV, the mean ε₂ of the transitions between bands has a local peak of 6.4 at 6.7 eV. For light polarised across c, the ε₂ of the transitions between bands is already over 1 at 0.3 eV, the lowest energy that is looked at, so no onset is given. A clear window, in which it stays under 1 just above the plasmon, is looked for only where the plasmon lies under 5 eV.", "At 633 nm, depending on the polarisation, it reflects 51% across c and 56% along c, a contrast of 4 points by the unrounded values.", "The absorption of a small sphere of it in water has no strong, clear peak between 0.5 and 5 eV, but rises to 51 μm² per μm³ by 5 eV. The sphere's plasmon needs ε₁ near −3.5 and a small ε₂.", "From 2.33 eV to 3.32 eV, ε₁ is negative for one polarisation and positive for another, and that is the widest of several such stretches. But to count as hyperbolic it has to be larger in size than ε₂ in both, and no such range is 0.05 eV wide. Within that stretch it comes nearest at 2.72 eV, where ε is 3.5 + 17i across c and −3.1 + 17i along c."]}, "run_times": {"this_property": ["r²SCAN single point with independent-particle optics (4 atoms, 968 k-points, 484-point k-mesh for the optics, 46 bands, k·p interpolation between the k-points): 52 s on 4 vCPUs (Intel Xeon)."]}}